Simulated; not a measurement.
{"material": "amorphous Si₅₉B₂₃Al₁₃Zr₅ oxynitride with 58% N", "family": "silicate glasses and oxynitrides", "design": {"base": "Si", "second": "Al", "second_percent": 13, "third": "Zr", "third_percent": 5, "fourth": "B", "fourth_percent": 23, "nitrogen": 58}, "nominal_atomic_percent": {"Al": 5.39, "B": 9.54, "N": 33.94, "O": 24.58, "Si": 24.47, "Zr": 2.07}, "method": "One cell of this glass, which learned potentials quenched from the melt and DFT then relaxed. One cell's values scatter about the glass's. Springs kept the hot anions from pairing. So fast a quench leaves more disorder than a real glass has, and the composition may really crystallise or unmix. VASP then calculated the cells in r²SCAN+rVV10 at one k-point, without spin. A cell counts as relaxed if no force is over 0.15 eV/Å. A learned potential proposes how the ions follow a strain or a field, and directions in which it slides are pinned. That can leave one cell's modulus a fifth too high. The moduli are Voigt's averages, an upper bound. Neighbours are counted within 1.32 times the cation's usual distance to its three nearest anions, and their means are over the cations. The mean bond length averages each kind of bond's median. The formation energy is from the elements' crystals and molecules, whose runs had their own cutoff and k-meshes, with no correction. The electrons' responses are plain r²SCAN's. The spectrum is of independent electrons on a finer mesh, with the empty bands raised by HSE06's shift. Tauc's line is fitted where α is 30,000 to 200,000 per cm, and no gap is given where it ends well below the cells' lowest transitions. The index is at 633 nm, from ε∞ in a finite field, with that spectrum's dispersion.", "check_against_measurements": {"summary": "Against measurements on dense films and bulk glasses of oxides and oxynitrides, this method's mean error, and its root-mean-square error in a change, were: density 1% low and 5% (45 cases); Young's modulus 18% low and 21% (29 cases); index 1% high and 3% (34 cases); dielectric constant κ 3% low and 37% (76 cases); Tauc gap 13% low and 23% (31 cases, and 1 with no value). Over amorphous materials of all sorts, they were 1% high and 2% for 50 bond lengths, and 1% high and 13% for 53 coordination numbers. No formation energy or thermal conductivity was compared.", "properties": {"density": {"bar": "met", "least_change_taken_as_resolved": "12%"}, "Young's modulus": {"bar": "missed, with an error in a change of 21% (23% among films), against a bar of 11% and 64% for predicting no change", "least_change_taken_as_resolved": "26%"}, "refractive index": {"bar": "missed, with an error in a change of 4.1% among films, against a bar of 3.5% and 19% for predicting no change", "least_change_taken_as_resolved": "7%"}, "dielectric constant κ": {"bar": "missed, with an error in a change of 37% (45% among films), against a bar of 15% and 90% for predicting no change", "least_change_taken_as_resolved": "57%"}, "Tauc gap": {"bar": "missed, with an error in a change of 23%, against a bar of 9% and 39% for predicting no change", "least_change_taken_as_resolved": "26%"}, "mean bond length": {"bar": "missed, with an error in a change of 2.7% among films, against a bar of 2% and 22% for predicting no change", "least_change_taken_as_resolved": "4%"}, "mean coordination number": {"bar": "missed, with an error in a change of 13% (15% among films), against a bar of 10% and 69% for predicting no change", "least_change_taken_as_resolved": "17%"}}}, "caution": "Some of these results are doubtful; see the notes after them.", "atoms_in_the_cell": {"Al": 5, "B": 10, "N": 33, "O": 25, "Si": 24, "Zr": 2}, "density_g_per_cm3": 2.954, "youngs_modulus_gpa": 173.969, "mean_coordination": 3.976, "mean_bond_length_angstrom": 1.706, "formation_energy_ev_per_atom": -1.801, "static_dielectric_constant": 7.735, "refractive_index": 1.873, "tauc_gap_ev": 3.886, "bulk_modulus_gpa": 124.109, "shear_modulus_gpa": 68.688, "electronic_dielectric_constant": 3.418, "hse06_gap_between_levels_at_gamma_ev": 3.689, "failures": [], "structure_from_the_learned_potential": {"cubic_cell_side_angstrom": 10.33, "positions_angstrom": {"Al": [[0.53, 0.832, 9.18], [4.031, 8.005, 9.144], [5.417, 2.177, 1.56], [1.961, 1.187, 6.221], [9.814, 3.438, 5.166]], "B": [[0.914, 9.249, 2.114], [9.073, 5.604, 6.697], [0.068, 6.223, 8.521], [4.665, 4.295, 1.136], [0.609, 3.753, 9.959], [8.463, 7.417, 6.77], [2.1, 4.623, 8.183], [3.435, 0.06, 7.855], [5.8, 10.125, 9.152], [5.326, 9.328, 3.32]], "N": [[6.871, 5.452, 3.721], [0.556, 8.832, 0.817], [4.792, 2.617, 7.767], [9.333, 4.198, 6.794], [4.209, 10.234, 3.858], [6.059, 8.312, 4.181], [9.398, 9.853, 9.116], [4.572, 4.607, 5.034], [7.665, 8.644, 6.905], [2.15, 0.805, 8.063], [9.806, 4.711, 3.76], [2.195, 4.528, 3.498], [8.544, 6.432, 5.639], [6.27, 0.48, 5.475], [8.57, 9.565, 4.583], [5.001, 3.749, 2.388], [1.941, 3.713, 9.27], [9.996, 2.541, 9.338], [6.741, 0.644, 8.401], [0.461, 6.175, 1.437], [3.203, 4.702, 7.235], [0.655, 3.598, 1.224], [9.892, 4.966, 9.466], [3.498, 2.199, 5.347], [8.38, 7.296, 0.073], [4.372, 9.926, 8.881], [8.398, 7.227, 3.02], [9.217, 6.618, 7.724], [3.023, 7.552, 0.372], [6.496, 9.405, 10.288], [7.063, 1.632, 1.03], [8.892, 1.917, 4.704], [1.289, 5.762, 7.845]], "O": [[3.326, 7.573, 7.64], [4.301, 5.514, 0.782], [1.159, 2.812, 5.406], [6.426, 2.751, 4.085], [2.587, 6.573, 5.326], [4.418, 8.744, 2.116], [4.089, 1.022, 1.274], [7.541, 3.277, 8.894], [9.017, 0.641, 6.891], [0.44, 7.366, 9.409], [4.749, 3.26, 0.163], [2.046, 9.938, 2.24], [5.587, 7.181, 9.381], [7.063, 2.764, 6.525], [6.044, 7.134, 1.592], [1.65, 1.294, 0.26], [8.467, 9.505, 1.736], [6.227, 10.213, 2.638], [0.261, 8.884, 3.226], [1.947, 1.958, 2.967], [0.785, 0.223, 5.409], [3.664, 10.273, 6.474], [9.856, 1.365, 1.779], [3.948, 6.531, 3.099], [8.269, 4.715, 1.225]], "Si": [[9.101, 3.71, 8.394], [8.164, 10.043, 7.917], [6.697, 7.703, 0.065], [7.256, 1.905, 5.167], [8.559, 5.846, 4.042], [4.162, 3.588, 6.44], [0.715, 4.82, 2.521], [1.377, 7.347, 0.509], [3.588, 10.189, 2.301], [2.625, 6.328, 6.934], [6.693, 7.053, 3.18], [2.302, 2.952, 4.2], [9.222, 5.828, 0.55], [9.535, 0.461, 5.317], [7.114, 10.303, 1.299], [4.19, 6.997, 1.544], [1.004, 1.964, 1.628], [5.748, 4.202, 3.823], [7.048, 9.243, 5.311], [6.466, 2.306, 7.957], [3.324, 5.594, 4.264], [9.593, 8.524, 10.102], [4.546, 0.69, 5.268], [8.985, 8.798, 3.144]], "Zr": [[3.324, 2.198, 9.478], [8.681, 2.76, 0.807]]}}, "structure_relaxed_by_dft": {"cubic_cell_side_angstrom": 10.332, "positions_angstrom": {"Al": [[0.53, 0.834, 9.181], [4.022, 8.015, 9.156], [5.426, 2.18, 1.55], [1.969, 1.176, 6.213], [9.823, 3.434, 5.173]], "B": [[0.91, 9.264, 2.108], [9.078, 5.595, 6.706], [0.061, 6.208, 8.531], [4.674, 4.307, 1.13], [0.613, 3.749, 9.963], [8.465, 7.407, 6.783], [2.113, 4.624, 8.196], [3.426, 0.054, 7.851], [5.798, 10.126, 9.141], [5.339, 9.34, 3.321]], "N": [[6.868, 5.452, 3.717], [0.56, 8.839, 0.811], [4.78, 2.609, 7.775], [9.33, 4.187, 6.797], [4.213, 10.244, 3.848], [6.066, 8.322, 4.18], [9.398, 9.857, 9.118], [4.569, 4.606, 5.032], [7.666, 8.641, 6.914], [2.142, 0.801, 8.055], [9.809, 4.705, 3.764], [2.195, 4.53, 3.511], [8.579, 6.427, 5.639], [6.27, 0.481, 5.469], [8.57, 9.567, 4.588], [5.004, 3.751, 2.378], [1.951, 3.708, 9.281], [9.999, 2.536, 9.341], [6.737, 0.651, 8.391], [0.463, 6.169, 1.438], [3.213, 4.715, 7.238], [0.663, 3.592, 1.23], [9.9, 4.956, 9.476], [3.512, 2.201, 5.338], [8.376, 7.294, 0.078], [4.367, 9.928, 8.884], [8.398, 7.228, 3.026], [9.193, 6.599, 7.751], [3.021, 7.553, 0.381], [6.51, 9.41, 10.278], [7.07, 1.628, 1.009], [8.888, 1.918, 4.705], [1.281, 5.754, 7.848]], "O": [[3.303, 7.582, 7.659], [4.308, 5.53, 0.786], [1.169, 2.812, 5.414], [6.42, 2.748, 4.069], [2.576, 6.58, 5.332], [4.41, 8.745, 2.107], [4.086, 1.038, 1.27], [7.536, 3.288, 8.882], [9.017, 0.644, 6.89], [0.433, 7.359, 9.415], [4.768, 3.269, 0.149], [2.043, 9.958, 2.232], [5.577, 7.189, 9.381], [7.031, 2.777, 6.51], [6.045, 7.143, 1.593], [1.655, 1.297, 0.259], [8.474, 9.499, 1.738], [6.229, 10.218, 2.623], [0.268, 8.876, 3.222], [1.949, 1.964, 2.977], [0.785, 0.224, 5.396], [3.661, 10.279, 6.462], [9.867, 1.353, 1.783], [3.957, 6.532, 3.108], [8.278, 4.708, 1.234]], "Si": [[9.101, 3.704, 8.406], [8.164, 10.046, 7.922], [6.699, 7.706, 0.058], [7.25, 1.908, 5.158], [8.563, 5.845, 4.044], [4.169, 3.59, 6.45], [0.715, 4.814, 2.522], [1.375, 7.346, 0.509], [3.586, 10.196, 2.296], [2.612, 6.332, 6.943], [6.693, 7.055, 3.183], [2.316, 2.958, 4.207], [9.226, 5.827, 0.558], [9.535, 0.463, 5.316], [7.125, 10.305, 1.288], [4.19, 7.017, 1.553], [1.017, 1.957, 1.633], [5.742, 4.204, 3.817], [7.051, 9.241, 5.327], [6.458, 2.316, 7.955], [3.322, 5.601, 4.274], [9.592, 8.528, 10.107], [4.547, 0.692, 5.263], [8.989, 8.799, 3.152]], "Zr": [[3.331, 2.2, 9.498], [8.692, 2.754, 0.827]]}}, "notes_on_the_results": {"known_limit": "Over the 6 cells of amorphous Si₅₉B₂₃Al₁₃Zr₅ oxynitride with 58% N, 4 of the 57 B atoms have only two neighbours. The learned potential's fast quench often leaves such atoms, so boron's coordination here, and the properties that depend on it, needn't be a real glass's."}, "run_times": ["melt and quench on the learned potential PET-MAD-S 1.6 (with VASP's single points, to correct its pressure), 6 runs (99 to 101 atoms): 6,514 to 7,002 s each on 4 vCPUs (AMD EPYC).", "r²SCAN+rVV10 relaxation in VASP, 6 runs (99 to 101 atoms): 324 to 497 s each on 16 vCPUs (AMD EPYC, Intel Xeon).", "r²SCAN response to a field in VASP, 4 runs (99 to 101 atoms): 1,039 to 1,261 s each on 16 vCPUs (AMD EPYC).", "r²SCAN+rVV10 force constants in VASP, 4 runs (99 to 101 atoms): 372 to 557 s each on 16 vCPUs (AMD EPYC, Intel Xeon).", "r²SCAN+rVV10 elastic constants in VASP, 6 runs (99 to 101 atoms): 569 to 746 s each on 16 vCPUs (AMD EPYC, Intel Xeon).", "HSE06 levels in VASP, 4 runs (99 to 101 atoms): 122 to 189 s each on 16 vCPUs (AMD EPYC).", "r²SCAN optical spectrum in VASP, 4 runs (99 to 101 atoms): 496 to 558 s each on 16 vCPUs (AMD EPYC)."]}